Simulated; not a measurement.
{"formula": "CsIn2AcBr6", "space_group": "R3", "property": "Bader charges", "method": {"name": "r²SCAN+rVV10, with Bader's analysis of the density", "program": "our DFT code", "known_error": "In our tests on over 100 crystals, our DFT code's and VASP's mean charges of an element differed by 0.01 e in the median, and by about 0.3 e at most, in perchlorates, where our DFT code's match a calculation with all the electrons."}, "notes": ["A Bader charge is not an oxidation state: in a salt it's usually smaller, and in an alloy it also counts how the atoms share the space.", "Our own script averages the atoms' charges, and gives any maximum of the density on a bond between two like atoms of a non-metal or metalloid to those atoms.", "The values leave out spin–orbit coupling.", "The remaining notes are on the crystal's structure and ground state.", "The gap of a halide in r²SCAN+rVV10 is typically 25 to 35% too narrow, by our tests."], "caution": "The crystal's structure or ground state is in some doubt; see the notes after the results.", "structure": {"cell": {"a": 8.581, "c": 18.669}, "sites": [["Cs", "3a", 0, 0, 0], ["In", "3a", 0, 0, 0.2487], ["In", "3a", 0, 0, 0.7704], ["Ac", "3a", 0, 0, 0.5428], ["Br", "9b", 0.049, 0.319, 0.1415], ["Br", "9b", 0.0962, 0.706, 0.3222]], "relaxed_in": "r²SCAN+rVV10", "starting_structure": "a calculated one from the Alexandria database"}, "values": {"mean_charges_e": {"Cs": 0.85, "In": 0.72, "Ac": 2.16, "Br": -0.74}, "mean_basin_volumes_Å3": {"Cs": 40.5, "In": 34.1, "Ac": 26.8, "Br": 42.6}}, "ground_state": {"method": "r²SCAN+rVV10", "program": "our DFT code", "energy_above_hull_meV_per_atom": 102, "magnetic_order": "none"}, "notes_on_the_results": {"notes": ["The remaining notes are on the crystal's structure and ground state.", "The crystal's relaxation moved far from the starting structure."]}, "run_times": {"this_property": ["Our DFT code, r²SCAN+rVV10 single point with Bader charges (10 atoms, 98 k-points): 42 s on 4 vCPUs (AMD EPYC)."]}}